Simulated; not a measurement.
{"formula": "SrZn2Ge2", "space_group": "I4/mmm", "property": "surface energy and work function", "of": {"face": "(0 0 1)", "termination": "half a plane of Sr, with Ge at 1.27 Å beneath it as cut"}, "method": {"name": "r²SCAN on a slab", "program": "dft", "known_error": "In our r²SCAN tests, work functions were 0.2 eV too low on average and up to 0.7 (37 faces of 16 crystals), and five elements' mean surface energies within 21% of measurement; compounds' are untested."}, "notes": ["The surface stress is rough: in our test on one face of a metal, it went from 0.8 to 1.9 N/m with the mesh and the thickness.", "The cut leaves half of one plane on each side, and a face that ends in a whole plane can have very different values.", "The cut breaks 20.7 Sr–Ge (3.35 Å), 20.7 Sr–Zn (3.42 Å) and 5.2 Ge–Ge (2.53 Å) bonds per nm², for the two new faces together.", "The slab is bare and stoichiometric. A learned potential (PET-OMat) chose its cut and starting positions, from which r²SCAN relaxed it, with its middle held. A reconstruction may have been missed, and no other thickness was tried."], "values": {"surface_energy_J_per_m2": 0.84, "work_function_eV": 2.95, "tensile_surface_stress_averaged_over_directions_N_per_m": 2.1, "outer_atoms_move_out_from_slab_middle_A": {"Sr": -0.24}}, "structure": {"cell": {"a": 4.394, "c": 10.498}, "sites": [["Sr", "2a", 0, 0, 0], ["Zn", "4d", 0, 0.5, 0.25], ["Ge", "4e", 0, 0, 0.3794]], "relaxed_in": "r²SCAN", "starting_structure": "a calculated one from the Materials Project", "slab": {"atoms": 30, "thickness_A": 15.7, "surface_cell": {"a": 4.39, "b": 8.79, "gamma": 90.0}}}, "ground_state": {"method": "r²SCAN", "program": "dft", "energy_above_hull_meV_per_atom": 0, "magnetic_order": "none"}, "run_times": {"this_property": ["The learned potential PET-OMat, first guess at the structure, which DFT may not use (5 atoms): 9 s on 4 vCPUs (AMD EPYC).", "The learned potential PET-OMat, screening and relaxations of candidate slabs, 3 runs (at most 112 atoms): from 40 s (1 face) to 3.0 min (13 faces) on 16 vCPUs (AMD EPYC), summing to 4.4 min.", "r²SCAN relaxation in a fixed cell, 4 runs (cell with vacuum): from 43 s (30 atoms, 45 k-points, 4 steps) to 64 s (30 atoms, 45 k-points, 6 steps) on 16 vCPUs (AMD EPYC), summing to 3.4 min.", "r²SCAN single point, 6 runs: from 19 s (10 atoms, 1,183 k-points) to 63 s (20 atoms, 169 k-points, cell with vacuum) on 16 vCPUs (AMD EPYC), summing to 4.6 min.", "r²SCAN single point, 2 runs (5 atoms): 34 s (2,704 k-points) and 52 s (2,184 k-points) on 4 vCPUs (AMD EPYC).", "Together these used 3.4 vCPU-hours.", "These runs were for 4 cuts of its faces together."]}}